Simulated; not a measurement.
{"material": "amorphous Al₂O₃ on GaN", "family": "amorphous insulators on GaN and silicon carbide", "design": {"channel": "GaN", "host": "Al", "guest": "Al", "share": 0.1, "nitrogen": 0}, "what": "one periodic stack of amorphous Al₂O₃ and GaN(0001), with two interfaces", "formula": "Al52Ga120H18N120O87", "method": "Quenched from the melt with the learned potential PET-MAD, and partly relaxed in r²SCAN with the channel's inner planes held. The barriers use this stack's line-up, HSE06 edges for the channel, and dielectric-dependent PBE0 edges for the vibrating glass. The channel is two mirrored halves, whose backs are capped with hydrogen and face each other across a gap.", "check_against_measurements": {"summary": "Barriers for holes were compared with 18 photoemission values from three groups, mostly of simple oxides on GaN. A change of insulator within one group's values was 0.63 eV off, against 1.03 eV for predicting no change, but among the metal oxides alone it was hardly better than predicting no change. Barriers for electrons failed the same check (1.6 eV off, no better than no change), and oxynitrides, the interface's own dipole and the other properties are unchecked.", "properties": {"barrier for holes": {"bar": "missed, with an error in a change of 0.63 eV, where 0.5 was allowed and predicting no change gives 1.03", "least_change_taken_as_resolved": "0.65 eV"}}, "failed": {"barrier for electrons": "an error in a change of 1.63 eV, against a bar of 0.50 and 1.60 for predicting no change"}}, "caveats": ["The hybrid's gaps of these glasses can miss those of real films by about 2 eV either way. Silica's is 9.9 eV against a measured 8.9 (Afanas'ev and Stesmans, 2000), and MgO's barriers on GaN are 2.3 eV for holes and 0.1 for electrons, against a measured 1.2 and 2.8 (Supardan and colleagues, 2019)."], "caution": "Some of these results are doubtful; see the notes after them.", "against_photoemission": "In this design's mean, the insulator's conduction edge over the channel's valence edge is 0.30 eV above the median of 3 series of measurements (whose values span 0.8 eV), and the barrier for holes is within 0.1 eV of the median of 2 series of measurements (whose values span 0.8 eV).", "quench_ps": 13.8, "barriers_ev": {"electrons": 2.558, "holes": 1.538}, "r2scan_gap_at_one_k_point_ev": 1.754, "largest_force_left_ev_angstrom": 0.061, "structure_from_learned_potential": {"lattice_angstrom": [[9.567, 5.524, 0.0], [-9.567, 5.524, 0.0], [0.0, 0.0, 45.596]], "sites_fractional": [["Ga", 0.0035, 0.5063, 0.6135], ["Ga", 0.1687, 0.8387, 0.6134], ["Ga", 0.9916, 0.0022, 0.614], ["Ga", 0.1737, 0.3385, 0.6122], ["Ga", 0.3342, 0.669, 0.6121], ["Ga", 0.3338, 0.1683, 0.6163], ["Ga", 0.5016, 0.5022, 0.6148], ["Ga", 0.667, 0.8436, 0.6188], ["Ga", 0.4984, 0.0064, 0.6174], ["Ga", 0.6658, 0.3343, 0.6144], ["Ga", 0.8364, 0.6677, 0.6166], ["Ga", 0.8425, 0.1778, 0.615], ["N", 0.1682, 0.6724, 0.6], ["N", 0.3348, 0.0048, 0.601], ["N", 0.1655, 0.1655, 0.6017], ["N", 0.3393, 0.5054, 0.5993], ["N", 0.5015, 0.8407, 0.6022], ["N", 0.4984, 0.3346, 0.6008], ["N", 0.6702, 0.6751, 0.6043], ["N", 0.8277, 0.0056, 0.6008], ["N", 0.6697, 0.1679, 0.6022], ["N", 0.8337, 0.5019, 0.6014], ["N", 0.9996, 0.8365, 0.6013], ["N", 0.0053, 0.3404, 0.6001], ["Ga", 0.1668, 0.6674, 0.5575], ["Ga", 0.3342, 0.001, 0.5583], ["Ga", 0.1669, 0.1658, 0.5584], ["Ga", 0.3346, 0.5007, 0.5572], ["Ga", 0.5015, 0.8355, 0.5589], ["Ga", 0.4994, 0.3331, 0.5582], ["Ga", 0.6675, 0.6686, 0.5596], ["Ga", 0.8317, 0.0003, 0.5583], ["Ga", 0.6669, 0.1661, 0.5589], ["Ga", 0.8331, 0.5003, 0.5583], ["Ga", 0.9997, 0.8334, 0.5584], ["Ga", 0.0001, 0.3338, 0.5576], ["N", 0.0, 0.5, 0.5444], ["N", 0.1667, 0.8333, 0.5444], ["N", 0.0, 0.0, 0.5444], ["N", 0.1667, 0.3333, 0.5444], ["N", 0.3333, 0.6667, 0.5444], ["N", 0.3333, 0.1667, 0.5444], ["N", 0.5, 0.5, 0.5444], ["N", 0.6667, 0.8333, 0.5444], ["N", 0.5, 0.0, 0.5444], ["N", 0.6667, 0.3333, 0.5444], ["N", 0.8333, 0.6667, 0.5444], ["N", 0.8333, 0.1667, 0.5444], ["Ga", 0.0, 0.5, 0.5014], ["Ga", 0.1667, 0.8333, 0.5014], ["Ga", 0.0, 0.0, 0.5014], ["Ga", 0.1667, 0.3333, 0.5014], ["Ga", 0.3333, 0.6667, 0.5014], ["Ga", 0.3333, 0.1667, 0.5014], ["Ga", 0.5, 0.5, 0.5014], ["Ga", 0.6667, 0.8333, 0.5014], ["Ga", 0.5, 0.0, 0.5014], ["Ga", 0.6667, 0.3333, 0.5014], ["Ga", 0.8333, 0.6667, 0.5014], ["Ga", 0.8333, 0.1667, 0.5014], ["N", 0.1667, 0.6667, 0.4874], ["N", 0.3333, 1.0, 0.4874], ["N", 0.1667, 0.1667, 0.4874], ["N", 0.3333, 0.5, 0.4874], ["N", 0.5, 0.8333, 0.4874], ["N", 0.5, 0.3333, 0.4874], ["N", 0.6667, 0.6667, 0.4874], ["N", 0.8333, 1.0, 0.4874], ["N", 0.6667, 0.1667, 0.4874], ["N", 0.8333, 0.5, 0.4874], ["N", 0.0, 0.8333, 0.4874], ["N", 1.0, 0.3333, 0.4874], ["Ga", 0.1667, 0.6667, 0.4445], ["Ga", 0.3333, 1.0, 0.4445], ["Ga", 0.1667, 0.1667, 0.4445], ["Ga", 0.3333, 0.5, 0.4445], ["Ga", 0.5, 0.8333, 0.4445], ["Ga", 0.5, 0.3333, 0.4445], ["Ga", 0.6667, 0.6667, 0.4445], ["Ga", 0.8333, 1.0, 0.4445], ["Ga", 0.6667, 0.1667, 0.4445], ["Ga", 0.8333, 0.5, 0.4445], ["Ga", 0.0, 0.8333, 0.4445], ["Ga", 1.0, 0.3333, 0.4445], ["N", 0.0, 0.5, 0.4304], ["N", 0.1667, 0.8333, 0.4304], ["N", 0.0, 0.0, 0.4304], ["N", 0.1667, 0.3333, 0.4304], ["N", 0.3333, 0.6667, 0.4304], ["N", 0.3333, 0.1667, 0.4304], ["N", 0.5, 0.5, 0.4304], ["N", 0.6667, 0.8333, 0.4304], ["N", 0.5, 0.0, 0.4304], ["N", 0.6667, 0.3333, 0.4304], ["N", 0.8333, 0.6667, 0.4304], ["N", 0.8333, 0.1667, 0.4304], ["Ga", 0.0, 0.5, 0.3875], ["Ga", 0.1667, 0.8333, 0.3875], ["Ga", 0.0, 0.0, 0.3875], ["Ga", 0.1667, 0.3333, 0.3875], ["Ga", 0.3333, 0.6667, 0.3875], ["Ga", 0.3333, 0.1667, 0.3875], ["Ga", 0.5, 0.5, 0.3875], ["Ga", 0.6667, 0.8333, 0.3875], ["Ga", 0.5, 0.0, 0.3875], ["Ga", 0.6667, 0.3333, 0.3875], ["Ga", 0.8333, 0.6667, 0.3875], ["Ga", 0.8333, 0.1667, 0.3875], ["N", 0.1667, 0.6667, 0.3735], ["N", 0.3333, 1.0, 0.3735], ["N", 0.1667, 0.1667, 0.3735], ["N", 0.3333, 0.5, 0.3735], ["N", 0.5, 0.8333, 0.3735], ["N", 0.5, 0.3333, 0.3735], ["N", 0.6667, 0.6667, 0.3735], ["N", 0.8333, 1.0, 0.3735], ["N", 0.6667, 0.1667, 0.3735], ["N", 0.8333, 0.5, 0.3735], ["N", 0.0, 0.8333, 0.3735], ["N", 1.0, 0.3333, 0.3735], ["H", 0.3333, 1.0, 0.3511], ["H", 0.1667, 0.1667, 0.3511], ["H", 0.3333, 0.5, 0.3511], ["H", 0.5, 0.8333, 0.3511], ["H", 0.6667, 0.6667, 0.3511], ["H", 0.6667, 0.1667, 0.3511], ["H", 0.8333, 0.5, 0.3511], ["H", 0.0, 0.8333, 0.3511], ["H", 1.0, 0.3333, 0.3511], ["Ga", 0.9942, 0.4904, 0.003], ["Ga", 0.1626, 0.8247, 0.9988], ["Ga", 0.0033, 0.0023, 0.9997], ["Ga", 0.1636, 0.3301, 0.0003], ["Ga", 0.3276, 0.6586, 0.9967], ["Ga", 0.3321, 0.166, 0.0003], ["Ga", 0.5047, 0.4993, 0.0008], ["Ga", 0.6655, 0.8303, 0.9997], ["Ga", 0.5043, 0.993, 0.9956], ["Ga", 0.6677, 0.3273, 0.0019], ["Ga", 0.8371, 0.666, 0.0032], ["Ga", 0.8322, 0.1608, 0.003], ["N", 0.1646, 0.6603, 0.0139], ["N", 0.3342, 0.9953, 0.0106], ["N", 0.1689, 0.1676, 0.0149], ["N", 0.3349, 0.4976, 0.0122], ["N", 0.4942, 0.8238, 0.0127], ["N", 0.5005, 0.3303, 0.0142], ["N", 0.6684, 0.6654, 0.0148], ["N", 0.8335, 0.9937, 0.0146], ["N", 0.663, 0.1586, 0.0145], ["N", 0.83, 0.496, 0.0159], ["N", 0.0045, 0.8361, 0.0141], ["N", 0.9976, 0.3275, 0.0162], ["Ga", 0.1675, 0.6664, 0.0567], ["Ga", 0.3343, 0.9991, 0.0554], ["Ga", 0.167, 0.1671, 0.0572], ["Ga", 0.3335, 0.5005, 0.0562], ["Ga", 0.4988, 0.832, 0.0558], ["Ga", 0.4999, 0.333, 0.0571], ["Ga", 0.6666, 0.667, 0.0573], ["Ga", 0.8335, 0.9985, 0.0572], ["Ga", 0.6654, 0.1647, 0.0571], ["Ga", 0.8327, 0.4993, 0.0581], ["Ga", 0.0017, 0.8349, 0.057], ["Ga", 0.9999, 0.3325, 0.058], ["N", 0.0, 0.5, 0.071], ["N", 0.1667, 0.8333, 0.071], ["N", 0.0, 0.0, 0.071], ["N", 0.1667, 0.3333, 0.071], ["N", 0.3333, 0.6667, 0.071], ["N", 0.3333, 0.1667, 0.071], ["N", 0.5, 0.5, 0.071], ["N", 0.6667, 0.8333, 0.071], ["N", 0.5, 0.0, 0.071], ["N", 0.6667, 0.3333, 0.071], ["N", 0.8333, 0.6667, 0.071], ["N", 0.8333, 0.1667, 0.071], ["Ga", 0.0, 0.5, 0.1139], ["Ga", 0.1667, 0.8333, 0.1139], ["Ga", 0.0, 0.0, 0.1139], ["Ga", 0.1667, 0.3333, 0.1139], ["Ga", 0.3333, 0.6667, 0.1139], ["Ga", 0.3333, 0.1667, 0.1139], ["Ga", 0.5, 0.5, 0.1139], ["Ga", 0.6667, 0.8333, 0.1139], ["Ga", 0.5, 0.0, 0.1139], ["Ga", 0.6667, 0.3333, 0.1139], ["Ga", 0.8333, 0.6667, 0.1139], ["Ga", 0.8333, 0.1667, 0.1139], ["N", 0.1667, 0.6667, 0.128], ["N", 0.3333, 1.0, 0.128], ["N", 0.1667, 0.1667, 0.128], ["N", 0.3333, 0.5, 0.128], ["N", 0.5, 0.8333, 0.128], ["N", 0.5, 0.3333, 0.128], ["N", 0.6667, 0.6667, 0.128], ["N", 0.8333, 1.0, 0.128], ["N", 0.6667, 0.1667, 0.128], ["N", 0.8333, 0.5, 0.128], ["N", 0.0, 0.8333, 0.128], ["N", 1.0, 0.3333, 0.128], ["Ga", 0.1667, 0.6667, 0.1709], ["Ga", 0.3333, 1.0, 0.1709], ["Ga", 0.1667, 0.1667, 0.1709], ["Ga", 0.3333, 0.5, 0.1709], ["Ga", 0.5, 0.8333, 0.1709], ["Ga", 0.5, 0.3333, 0.1709], ["Ga", 0.6667, 0.6667, 0.1709], ["Ga", 0.8333, 1.0, 0.1709], ["Ga", 0.6667, 0.1667, 0.1709], ["Ga", 0.8333, 0.5, 0.1709], ["Ga", 0.0, 0.8333, 0.1709], ["Ga", 1.0, 0.3333, 0.1709], ["N", 0.0, 0.5, 0.1849], ["N", 0.1667, 0.8333, 0.1849], ["N", 0.0, 0.0, 0.1849], ["N", 0.1667, 0.3333, 0.1849], ["N", 0.3333, 0.6667, 0.1849], ["N", 0.3333, 0.1667, 0.1849], ["N", 0.5, 0.5, 0.1849], ["N", 0.6667, 0.8333, 0.1849], ["N", 0.5, 0.0, 0.1849], ["N", 0.6667, 0.3333, 0.1849], ["N", 0.8333, 0.6667, 0.1849], ["N", 0.8333, 0.1667, 0.1849], ["Ga", 0.0, 0.5, 0.2278], ["Ga", 0.1667, 0.8333, 0.2278], ["Ga", 0.0, 0.0, 0.2278], ["Ga", 0.1667, 0.3333, 0.2278], ["Ga", 0.3333, 0.6667, 0.2278], ["Ga", 0.3333, 0.1667, 0.2278], ["Ga", 0.5, 0.5, 0.2278], ["Ga", 0.6667, 0.8333, 0.2278], ["Ga", 0.5, 0.0, 0.2278], ["Ga", 0.6667, 0.3333, 0.2278], ["Ga", 0.8333, 0.6667, 0.2278], ["Ga", 0.8333, 0.1667, 0.2278], ["N", 0.1667, 0.6667, 0.2419], ["N", 0.3333, 1.0, 0.2419], ["N", 0.1667, 0.1667, 0.2419], ["N", 0.3333, 0.5, 0.2419], ["N", 0.5, 0.8333, 0.2419], ["N", 0.5, 0.3333, 0.2419], ["N", 0.6667, 0.6667, 0.2419], ["N", 0.8333, 1.0, 0.2419], ["N", 0.6667, 0.1667, 0.2419], ["N", 0.8333, 0.5, 0.2419], ["N", 0.0, 0.8333, 0.2419], ["N", 1.0, 0.3333, 0.2419], ["H", 0.3333, 1.0, 0.2643], ["H", 0.1667, 0.1667, 0.2643], ["H", 0.3333, 0.5, 0.2643], ["H", 0.5, 0.8333, 0.2643], ["H", 0.6667, 0.6667, 0.2643], ["H", 0.6667, 0.1667, 0.2643], ["H", 0.8333, 0.5, 0.2643], ["H", 0.0, 0.8333, 0.2643], ["H", 1.0, 0.3333, 0.2643], ["O", 0.9989, 0.2355, 0.8682], ["Al", 0.3351, 0.8636, 0.7319], ["O", 0.6687, 0.874, 0.8133], ["O", 0.1306, 0.776, 0.9587], ["O", 0.2941, 0.8527, 0.9046], ["O", 0.5086, 0.9102, 0.7415], ["O", 0.5526, 0.5048, 0.96], ["Al", 0.4635, 0.3259, 0.6753], ["O", 0.0327, 0.2065, 0.7692], ["O", 0.1807, 0.7676, 0.8115], ["Al", 0.2649, 0.8094, 0.8479], ["Al", 0.1825, 0.1039, 0.9346], ["Al", 0.6887, 0.0218, 0.9383], ["O", 0.3698, 0.0375, 0.7162], ["O", 0.1675, 0.8371, 0.6549], ["O", 0.877, 0.7844, 0.7036], ["Al", 0.983, 0.9488, 0.7213], ["Al", 0.9811, 0.8578, 0.6703], ["O", 0.845, 0.2488, 0.791], ["O", 0.138, 0.4822, 0.7965], ["Al", 0.6959, 0.6744, 0.9483], ["Al", 0.2866, 0.9983, 0.68], ["Al", 0.2052, 0.9394, 0.8957], ["Al", 0.8685, 0.6258, 0.6952], ["O", 0.0426, 0.659, 0.7013], ["O", 0.5191, 0.4052, 0.7478], ["O", 0.589, 0.6701, 0.8472], ["Al", 0.0486, 0.3683, 0.6687], ["O", 0.6972, 0.4834, 0.8605], ["Al", 0.009, 0.3531, 0.7729], ["O", 0.7431, 0.998, 0.7593], ["O", 0.9916, 0.6742, 0.769], ["O", 0.5543, 0.2786, 0.7016], ["O", 0.7979, 0.5057, 0.7222], ["O", 0.9224, 0.9589, 0.6519], ["O", 0.2255, 0.6805, 0.7415], ["Al", 0.3358, 0.4877, 0.6756], ["Al", 0.2387, 0.0742, 0.8389], ["Al", 0.4425, 0.4991, 0.8438], ["O", 0.1406, 0.1391, 0.8557], ["Al", 0.8137, 0.034, 0.6768], ["Al", 0.1675, 0.6783, 0.6736], ["Al", 0.7824, 0.4009, 0.8455], ["O", 0.7493, 0.0781, 0.8582], ["O", 0.8264, 0.147, 0.9627], ["O", 0.9916, 0.4272, 0.7421], ["Al", 0.6592, 0.221, 0.7894], ["Al", 0.8466, 0.5898, 0.7938], ["O", 0.0396, 0.055, 0.9608], ["Al", 0.3517, 0.096, 0.7538], ["Al", 0.8746, 0.8826, 0.9015], ["O", 0.1891, 0.3609, 0.652], ["Al", 0.7576, 0.7936, 0.8315], ["O", 0.1895, 0.4592, 0.8983], ["O", 0.7049, 0.1655, 0.9143], ["O", 0.6996, 0.4251, 0.7847], ["O", 0.2552, 0.1866, 0.7543], ["O", 0.581, 0.0336, 0.7973], ["Al", 0.094, 0.586, 0.8189], ["Al", 0.609, 0.0528, 0.8363], ["Al", 0.6015, 0.1748, 0.6779], ["O", 0.676, 0.8136, 0.9596], ["O", 0.6513, 0.3057, 0.961], ["O", 0.3413, 0.5758, 0.8329], ["O", 0.3501, 0.3602, 0.6994], ["O", 0.8776, 0.6757, 0.6565], ["Al", 0.8025, 0.3251, 0.9378], ["O", 0.8338, 0.01, 0.9177], ["Al", 0.9834, 0.1728, 0.9408], ["O", 0.8908, 0.3892, 0.8724], ["O", 0.4439, 0.7185, 0.7885], ["O", 0.7438, 0.6933, 0.9101], ["Al", 0.0328, 0.5971, 0.7384], ["O", 0.3066, 0.1164, 0.9063], ["Al", 0.5152, 0.3332, 0.9472], ["O", 0.1742, 0.018, 0.8032], ["O", 0.6954, 0.1009, 0.6957], ["Al", 0.2834, 0.5751, 0.7261], ["Al", 0.6492, 0.3614, 0.7344], ["Al", 0.3252, 0.535, 0.7929], ["O", 0.4761, 0.02, 0.6582], ["O", 0.9544, 0.3148, 0.9218], ["O", 0.6675, 0.2176, 0.748], ["O", 0.8648, 0.8985, 0.8625], ["O", 0.9467, 0.0462, 0.8111], ["O", 0.0485, 0.9171, 0.912], ["Al", 0.8592, 0.0975, 0.7868], ["Al", 0.0666, 0.5057, 0.8848], ["O", 0.3253, 0.8105, 0.6931], ["Al", 0.0958, 0.0917, 0.7795], ["O", 0.5274, 0.9637, 0.957], ["O", 0.0386, 0.5139, 0.6538], ["O", 0.1472, 0.6278, 0.8565], ["O", 0.4495, 0.8751, 0.8445], ["Al", 0.1714, 0.2954, 0.8822], ["O", 0.1251, 0.2021, 0.9156], ["O", 0.9127, 0.516, 0.8198], ["O", 0.6645, 0.2383, 0.8301], ["O", 0.1241, 0.3347, 0.9615], ["O", 0.3414, 0.1619, 0.6577], ["O", 0.4336, 0.6444, 0.7012], ["O", 0.2784, 0.6294, 0.9556], ["O", 0.4117, 0.1804, 0.8492], ["O", 0.9042, 0.0416, 0.7082], ["O", 0.8466, 0.6723, 0.9624], ["Al", 0.956, 0.0788, 0.8493], ["O", 0.6424, 0.3177, 0.6536], ["O", 0.3423, 0.2034, 0.9594], ["O", 0.4724, 0.194, 0.7822], ["O", 0.1746, 0.4782, 0.6959], ["O", 0.1207, 0.9762, 0.6936], ["O", 0.5444, 0.3682, 0.9093], ["O", 0.4279, 0.4377, 0.8057], ["O", 0.9523, 0.4684, 0.9635], ["Al", 0.4192, 0.2578, 0.8824], ["Al", 0.6703, 0.0692, 0.7338], ["Al", 0.1194, 0.8495, 0.7839], ["O", 0.0883, 0.6012, 0.9187], ["Al", 0.5182, 0.3704, 0.7861], ["Al", 0.5756, 0.8894, 0.778], ["Al", 0.3463, 0.3523, 0.7374], ["O", 0.8199, 0.4906, 0.9205], ["O", 0.8237, 0.7183, 0.8086], ["Al", 0.8409, 0.2105, 0.8858], ["Al", 0.1302, 0.4623, 0.9368], ["O", 0.3593, 0.3776, 0.8721], ["O", 0.2669, 0.9177, 0.7615], ["Al", 0.9603, 0.6172, 0.9442], ["Al", 0.7083, 0.5185, 0.8973], ["O", 0.8955, 0.2037, 0.6563], ["O", 0.1986, 0.9174, 0.8579], ["O", 0.0216, 0.9375, 0.758], ["O", 0.4776, 0.4757, 0.6549], ["Al", 0.2471, 0.7498, 0.9351], ["O", 0.3053, 0.4739, 0.7538], ["Al", 0.4666, 0.7904, 0.6776], ["O", 0.6438, 0.8806, 0.6603], ["O", 0.3327, 0.6644, 0.6527], ["Al", 0.4944, 0.75, 0.8289]]}, "structure_after_r2scan": {"lattice_angstrom": [[9.567, 5.524, 0.0], [-9.567, 5.524, 0.0], [0.0, 0.0, 45.596]], "sites_fractional": [["Ga", 0.0016, 0.5062, 0.6133], ["Ga", 0.1673, 0.8381, 0.6131], ["Ga", 0.9921, 0.0019, 0.6146], ["Ga", 0.1714, 0.338, 0.6126], ["Ga", 0.3343, 0.6684, 0.6125], ["Ga", 0.3333, 0.1679, 0.6165], ["Ga", 0.5008, 0.5009, 0.6159], ["Ga", 0.6662, 0.8433, 0.619], ["Ga", 0.4987, 0.008, 0.617], ["Ga", 0.6747, 0.3342, 0.6154], ["Ga", 0.8362, 0.6685, 0.6161], ["Ga", 0.8392, 0.1777, 0.6161], ["N", 0.1693, 0.6725, 0.6], ["N", 0.3338, 0.0048, 0.6009], ["N", 0.1659, 0.1664, 0.6018], ["N", 0.3391, 0.5043, 0.5997], ["N", 0.5008, 0.8403, 0.6024], ["N", 0.5035, 0.3346, 0.6025], ["N", 0.6682, 0.6738, 0.6044], ["N", 0.828, 0.0054, 0.6014], ["N", 0.668, 0.1646, 0.6009], ["N", 0.8346, 0.5043, 0.6005], ["N", 0.9992, 0.8368, 0.6008], ["N", 0.0031, 0.3391, 0.6002], ["Ga", 0.1669, 0.6674, 0.5576], ["Ga", 0.3342, 0.0011, 0.5584], ["Ga", 0.1667, 0.1658, 0.5586], ["Ga", 0.3346, 0.5006, 0.5576], ["Ga", 0.5015, 0.8357, 0.5591], ["Ga", 0.5006, 0.3333, 0.5592], ["Ga", 0.667, 0.6684, 0.5598], ["Ga", 0.8316, 0.0006, 0.5588], ["Ga", 0.6668, 0.1657, 0.5586], ["Ga", 0.8331, 0.5005, 0.5582], ["Ga", 0.9995, 0.8335, 0.5583], ["Ga", 0.9995, 0.3334, 0.5579], ["N", 0.0, 0.5, 0.5444], ["N", 0.1667, 0.8333, 0.5444], ["N", 0.0, 0.0, 0.5444], ["N", 0.1667, 0.3333, 0.5444], ["N", 0.3333, 0.6667, 0.5444], ["N", 0.3333, 0.1667, 0.5444], ["N", 0.5, 0.5, 0.5444], ["N", 0.6667, 0.8333, 0.5444], ["N", 0.5, 0.0, 0.5444], ["N", 0.6667, 0.3333, 0.5444], ["N", 0.8333, 0.6667, 0.5444], ["N", 0.8333, 0.1667, 0.5444], ["Ga", 0.0, 0.5, 0.5014], ["Ga", 0.1667, 0.8333, 0.5014], ["Ga", 0.0, 0.0, 0.5014], ["Ga", 0.1667, 0.3333, 0.5014], ["Ga", 0.3333, 0.6667, 0.5014], ["Ga", 0.3333, 0.1667, 0.5014], ["Ga", 0.5, 0.5, 0.5014], ["Ga", 0.6667, 0.8333, 0.5014], ["Ga", 0.5, 0.0, 0.5014], ["Ga", 0.6667, 0.3333, 0.5014], ["Ga", 0.8333, 0.6667, 0.5014], ["Ga", 0.8333, 0.1667, 0.5014], ["N", 0.1667, 0.6667, 0.4874], ["N", 0.3333, 1.0, 0.4874], ["N", 0.1667, 0.1667, 0.4874], ["N", 0.3333, 0.5, 0.4874], ["N", 0.5, 0.8333, 0.4874], ["N", 0.5, 0.3333, 0.4874], ["N", 0.6667, 0.6667, 0.4874], ["N", 0.8333, 1.0, 0.4874], ["N", 0.6667, 0.1667, 0.4874], ["N", 0.8333, 0.5, 0.4874], ["N", 0.0, 0.8333, 0.4874], ["N", 1.0, 0.3333, 0.4874], ["Ga", 0.1667, 0.6667, 0.4445], ["Ga", 0.3333, 1.0, 0.4445], ["Ga", 0.1667, 0.1667, 0.4445], ["Ga", 0.3333, 0.5, 0.4445], ["Ga", 0.5, 0.8333, 0.4445], ["Ga", 0.5, 0.3333, 0.4445], ["Ga", 0.6667, 0.6667, 0.4445], ["Ga", 0.8333, 1.0, 0.4445], ["Ga", 0.6667, 0.1667, 0.4445], ["Ga", 0.8333, 0.5, 0.4445], ["Ga", 0.0, 0.8333, 0.4445], ["Ga", 1.0, 0.3333, 0.4445], ["N", 0.0, 0.5, 0.4304], ["N", 0.1667, 0.8333, 0.4304], ["N", 0.0, 0.0, 0.4304], ["N", 0.1667, 0.3333, 0.4304], ["N", 0.3333, 0.6667, 0.4304], ["N", 0.3333, 0.1667, 0.4304], ["N", 0.5, 0.5, 0.4304], ["N", 0.6667, 0.8333, 0.4304], ["N", 0.5, 0.0, 0.4304], ["N", 0.6667, 0.3333, 0.4304], ["N", 0.8333, 0.6667, 0.4304], ["N", 0.8333, 0.1667, 0.4304], ["Ga", 0.0, 0.5, 0.3875], ["Ga", 0.1667, 0.8333, 0.3875], ["Ga", 0.0, 0.0, 0.3875], ["Ga", 0.1667, 0.3333, 0.3875], ["Ga", 0.3333, 0.6667, 0.3875], ["Ga", 0.3333, 0.1667, 0.3875], ["Ga", 0.5, 0.5, 0.3875], ["Ga", 0.6667, 0.8333, 0.3875], ["Ga", 0.5, 0.0, 0.3875], ["Ga", 0.6667, 0.3333, 0.3875], ["Ga", 0.8333, 0.6667, 0.3875], ["Ga", 0.8333, 0.1667, 0.3875], ["N", 0.1667, 0.6667, 0.3735], ["N", 0.3333, 1.0, 0.3735], ["N", 0.1667, 0.1667, 0.3735], ["N", 0.3333, 0.5, 0.3735], ["N", 0.5, 0.8333, 0.3735], ["N", 0.5, 0.3333, 0.3735], ["N", 0.6667, 0.6667, 0.3735], ["N", 0.8333, 1.0, 0.3735], ["N", 0.6667, 0.1667, 0.3735], ["N", 0.8333, 0.5, 0.3735], ["N", 0.0, 0.8333, 0.3735], ["N", 1.0, 0.3333, 0.3735], ["H", 0.3333, 1.0, 0.3511], ["H", 0.1667, 0.1667, 0.3511], ["H", 0.3333, 0.5, 0.3511], ["H", 0.5, 0.8333, 0.3511], ["H", 0.6667, 0.6667, 0.3511], ["H", 0.6667, 0.1667, 0.3511], ["H", 0.8333, 0.5, 0.3511], ["H", 0.0, 0.8333, 0.3511], ["H", 1.0, 0.3333, 0.3511], ["Ga", 0.994, 0.4909, 0.0029], ["Ga", 0.162, 0.8245, 0.999], ["Ga", 0.0025, 0.0037, 0.9991], ["Ga", 0.1638, 0.3311, 0.9997], ["Ga", 0.3279, 0.6592, 0.9966], ["Ga", 0.3313, 0.1654, 0.9999], ["Ga", 0.5044, 0.4985, 0.0006], ["Ga", 0.6647, 0.8291, 0.9997], ["Ga", 0.5057, 0.9942, 0.9961], ["Ga", 0.6679, 0.3284, 0.0017], ["Ga", 0.8367, 0.6662, 0.0032], ["Ga", 0.8325, 0.1621, 0.0027], ["N", 0.1649, 0.6604, 0.0139], ["N", 0.3341, 0.9953, 0.0106], ["N", 0.1688, 0.1683, 0.0146], ["N", 0.3351, 0.498, 0.0122], ["N", 0.4943, 0.8241, 0.0129], ["N", 0.4997, 0.3296, 0.0142], ["N", 0.6677, 0.664, 0.0151], ["N", 0.8329, 0.9944, 0.0143], ["N", 0.664, 0.1602, 0.0146], ["N", 0.8302, 0.4967, 0.0161], ["N", 0.0041, 0.8373, 0.0139], ["N", 0.9985, 0.3284, 0.016], ["Ga", 0.1675, 0.6663, 0.0567], ["Ga", 0.3342, 0.9992, 0.0554], ["Ga", 0.1669, 0.1672, 0.0569], ["Ga", 0.3334, 0.5005, 0.056], ["Ga", 0.4987, 0.8319, 0.0558], ["Ga", 0.4998, 0.3329, 0.057], ["Ga", 0.6665, 0.6667, 0.0573], ["Ga", 0.8334, 0.9986, 0.0569], ["Ga", 0.6656, 0.165, 0.057], ["Ga", 0.8326, 0.4994, 0.0581], ["Ga", 0.0015, 0.8351, 0.0568], ["Ga", 0.0, 0.3326, 0.0578], ["N", 0.0, 0.5, 0.071], ["N", 0.1667, 0.8333, 0.071], ["N", 0.0, 0.0, 0.071], ["N", 0.1667, 0.3333, 0.071], ["N", 0.3333, 0.6667, 0.071], ["N", 0.3333, 0.1667, 0.071], ["N", 0.5, 0.5, 0.071], ["N", 0.6667, 0.8333, 0.071], ["N", 0.5, 0.0, 0.071], ["N", 0.6667, 0.3333, 0.071], ["N", 0.8333, 0.6667, 0.071], ["N", 0.8333, 0.1667, 0.071], ["Ga", 0.0, 0.5, 0.1139], ["Ga", 0.1667, 0.8333, 0.1139], ["Ga", 0.0, 0.0, 0.1139], ["Ga", 0.1667, 0.3333, 0.1139], ["Ga", 0.3333, 0.6667, 0.1139], ["Ga", 0.3333, 0.1667, 0.1139], ["Ga", 0.5, 0.5, 0.1139], ["Ga", 0.6667, 0.8333, 0.1139], ["Ga", 0.5, 0.0, 0.1139], ["Ga", 0.6667, 0.3333, 0.1139], ["Ga", 0.8333, 0.6667, 0.1139], ["Ga", 0.8333, 0.1667, 0.1139], ["N", 0.1667, 0.6667, 0.128], ["N", 0.3333, 1.0, 0.128], ["N", 0.1667, 0.1667, 0.128], ["N", 0.3333, 0.5, 0.128], ["N", 0.5, 0.8333, 0.128], ["N", 0.5, 0.3333, 0.128], ["N", 0.6667, 0.6667, 0.128], ["N", 0.8333, 1.0, 0.128], ["N", 0.6667, 0.1667, 0.128], ["N", 0.8333, 0.5, 0.128], ["N", 0.0, 0.8333, 0.128], ["N", 1.0, 0.3333, 0.128], ["Ga", 0.1667, 0.6667, 0.1709], ["Ga", 0.3333, 1.0, 0.1709], ["Ga", 0.1667, 0.1667, 0.1709], ["Ga", 0.3333, 0.5, 0.1709], ["Ga", 0.5, 0.8333, 0.1709], ["Ga", 0.5, 0.3333, 0.1709], ["Ga", 0.6667, 0.6667, 0.1709], ["Ga", 0.8333, 1.0, 0.1709], ["Ga", 0.6667, 0.1667, 0.1709], ["Ga", 0.8333, 0.5, 0.1709], ["Ga", 0.0, 0.8333, 0.1709], ["Ga", 1.0, 0.3333, 0.1709], ["N", 0.0, 0.5, 0.1849], ["N", 0.1667, 0.8333, 0.1849], ["N", 0.0, 0.0, 0.1849], ["N", 0.1667, 0.3333, 0.1849], ["N", 0.3333, 0.6667, 0.1849], ["N", 0.3333, 0.1667, 0.1849], ["N", 0.5, 0.5, 0.1849], ["N", 0.6667, 0.8333, 0.1849], ["N", 0.5, 0.0, 0.1849], ["N", 0.6667, 0.3333, 0.1849], ["N", 0.8333, 0.6667, 0.1849], ["N", 0.8333, 0.1667, 0.1849], ["Ga", 0.0, 0.5, 0.2278], ["Ga", 0.1667, 0.8333, 0.2278], ["Ga", 0.0, 0.0, 0.2278], ["Ga", 0.1667, 0.3333, 0.2278], ["Ga", 0.3333, 0.6667, 0.2278], ["Ga", 0.3333, 0.1667, 0.2278], ["Ga", 0.5, 0.5, 0.2278], ["Ga", 0.6667, 0.8333, 0.2278], ["Ga", 0.5, 0.0, 0.2278], ["Ga", 0.6667, 0.3333, 0.2278], ["Ga", 0.8333, 0.6667, 0.2278], ["Ga", 0.8333, 0.1667, 0.2278], ["N", 0.1667, 0.6667, 0.2419], ["N", 0.3333, 1.0, 0.2419], ["N", 0.1667, 0.1667, 0.2419], ["N", 0.3333, 0.5, 0.2419], ["N", 0.5, 0.8333, 0.2419], ["N", 0.5, 0.3333, 0.2419], ["N", 0.6667, 0.6667, 0.2419], ["N", 0.8333, 1.0, 0.2419], ["N", 0.6667, 0.1667, 0.2419], ["N", 0.8333, 0.5, 0.2419], ["N", 0.0, 0.8333, 0.2419], ["N", 1.0, 0.3333, 0.2419], ["H", 0.3333, 1.0, 0.2643], ["H", 0.1667, 0.1667, 0.2643], ["H", 0.3333, 0.5, 0.2643], ["H", 0.5, 0.8333, 0.2643], ["H", 0.6667, 0.6667, 0.2643], ["H", 0.6667, 0.1667, 0.2643], ["H", 0.8333, 0.5, 0.2643], ["H", 0.0, 0.8333, 0.2643], ["H", 1.0, 0.3333, 0.2643], ["O", 0.9846, 0.2141, 0.868], ["Al", 0.3337, 0.8691, 0.7315], ["O", 0.6726, 0.8882, 0.8124], ["O", 0.1282, 0.7728, 0.9591], ["O", 0.296, 0.8601, 0.9064], ["O", 0.505, 0.9128, 0.7414], ["O", 0.5505, 0.5009, 0.9598], ["Al", 0.4342, 0.3206, 0.6779], ["O", 0.0248, 0.2014, 0.7716], ["O", 0.1709, 0.766, 0.8098], ["Al", 0.2513, 0.8033, 0.8458], ["Al", 0.1807, 0.1053, 0.9338], ["Al", 0.6908, 0.0331, 0.9378], ["O", 0.3814, 0.0522, 0.7162], ["O", 0.1634, 0.839, 0.6544], ["O", 0.8827, 0.782, 0.7028], ["Al", 0.9859, 0.9447, 0.721], ["Al", 0.9961, 0.8559, 0.6701], ["O", 0.8388, 0.2479, 0.7913], ["O", 0.1341, 0.4803, 0.7973], ["Al", 0.6946, 0.6706, 0.9483], ["Al", 0.297, 0.9984, 0.68], ["Al", 0.2037, 0.9391, 0.8957], ["Al", 0.8655, 0.621, 0.6934], ["O", 0.0408, 0.6579, 0.6998], ["O", 0.5089, 0.4012, 0.7447], ["O", 0.5938, 0.6837, 0.8466], ["Al", 0.0439, 0.3678, 0.6684], ["O", 0.6969, 0.4889, 0.8606], ["Al", 0.0044, 0.3486, 0.7736], ["O", 0.7372, 0.0048, 0.7603], ["O", 0.9876, 0.6763, 0.7669], ["O", 0.565, 0.2987, 0.6957], ["O", 0.8054, 0.5041, 0.7214], ["O", 0.9319, 0.9567, 0.6527], ["O", 0.2198, 0.6863, 0.7401], ["Al", 0.3299, 0.4961, 0.6755], ["Al", 0.2451, 0.0667, 0.8381], ["Al", 0.4521, 0.5094, 0.8431], ["O", 0.1589, 0.1468, 0.8545], ["Al", 0.819, 0.0314, 0.6774], ["Al", 0.1676, 0.6742, 0.6738], ["Al", 0.7825, 0.4104, 0.844], ["O", 0.6966, 0.0928, 0.8598], ["O", 0.8304, 0.1561, 0.9624], ["O", 0.0005, 0.4292, 0.7424], ["Al", 0.6575, 0.2261, 0.7874], ["Al", 0.8431, 0.5974, 0.7914], ["O", 0.0396, 0.0603, 0.9603], ["Al", 0.3513, 0.1024, 0.7531], ["Al", 0.8712, 0.8839, 0.9022], ["O", 0.1876, 0.3652, 0.6521], ["Al", 0.7605, 0.8055, 0.8301], ["O", 0.1914, 0.4584, 0.8956], ["O", 0.7093, 0.1765, 0.9152], ["O", 0.701, 0.4383, 0.779], ["O", 0.2472, 0.1858, 0.7543], ["O", 0.5651, 0.0404, 0.7981], ["Al", 0.0846, 0.585, 0.8174], ["Al", 0.5626, 0.0781, 0.8377], ["Al", 0.6182, 0.1845, 0.6765], ["O", 0.674, 0.8066, 0.9604], ["O", 0.6533, 0.3088, 0.961], ["O", 0.345, 0.5804, 0.8334], ["O", 0.3271, 0.3587, 0.7004], ["O", 0.8773, 0.673, 0.6555], ["Al", 0.8088, 0.3311, 0.938], ["O", 0.83, 0.0105, 0.9183], ["Al", 0.9838, 0.1779, 0.9397], ["O", 0.8908, 0.3899, 0.8701], ["O", 0.441, 0.7262, 0.7893], ["O", 0.7438, 0.6937, 0.9103], ["Al", 0.021, 0.592, 0.7368], ["O", 0.304, 0.1182, 0.9052], ["Al", 0.5147, 0.3301, 0.9467], ["O", 0.1748, 0.0189, 0.8031], ["O", 0.696, 0.0969, 0.6956], ["Al", 0.2725, 0.5738, 0.7271], ["Al", 0.6473, 0.3663, 0.7323], ["Al", 0.3246, 0.5424, 0.7937], ["O", 0.4792, 0.035, 0.6573], ["O", 0.9609, 0.3233, 0.921], ["O", 0.6625, 0.2206, 0.746], ["O", 0.8658, 0.9021, 0.863], ["O", 0.9437, 0.0365, 0.8118], ["O", 0.0478, 0.9208, 0.9121], ["Al", 0.8462, 0.0899, 0.79], ["Al", 0.0638, 0.5039, 0.8839], ["O", 0.3273, 0.823, 0.6916], ["Al", 0.0901, 0.0885, 0.7795], ["O", 0.5334, 0.9685, 0.9577], ["O", 0.0421, 0.5161, 0.6528], ["O", 0.1372, 0.6249, 0.8551], ["O", 0.4325, 0.8755, 0.8434], ["Al", 0.173, 0.2952, 0.8807], ["O", 0.1264, 0.2058, 0.9146], ["O", 0.906, 0.5217, 0.8176], ["O", 0.6562, 0.2659, 0.8256], ["O", 0.1282, 0.3391, 0.9608], ["O", 0.3369, 0.1629, 0.6577], ["O", 0.4267, 0.6462, 0.7025], ["O", 0.2807, 0.6309, 0.9553], ["O", 0.4209, 0.1452, 0.8516], ["O", 0.9071, 0.0382, 0.7089], ["O", 0.8453, 0.6694, 0.9625], ["Al", 0.9775, 0.0735, 0.849], ["O", 0.7245, 0.3147, 0.6519], ["O", 0.3414, 0.2002, 0.9589], ["O", 0.4704, 0.2033, 0.7813], ["O", 0.1699, 0.4884, 0.6951], ["O", 0.1292, 0.9732, 0.6951], ["O", 0.5467, 0.3656, 0.9089], ["O", 0.4358, 0.4475, 0.8049], ["O", 0.9491, 0.4698, 0.9637], ["Al", 0.4257, 0.2537, 0.8815], ["Al", 0.6674, 0.0703, 0.7335], ["Al", 0.1139, 0.8507, 0.7818], ["O", 0.0918, 0.6007, 0.9182], ["Al", 0.5214, 0.3807, 0.7836], ["Al", 0.5683, 0.8992, 0.7789], ["Al", 0.3331, 0.3517, 0.7382], ["O", 0.8241, 0.4946, 0.9199], ["O", 0.8239, 0.7248, 0.8079], ["Al", 0.8262, 0.2086, 0.883], ["Al", 0.1374, 0.464, 0.935], ["O", 0.3684, 0.3738, 0.8695], ["O", 0.2648, 0.924, 0.7604], ["Al", 0.9609, 0.6179, 0.9441], ["Al", 0.7095, 0.52, 0.8974], ["O", 0.9023, 0.1972, 0.6564], ["O", 0.1837, 0.9082, 0.858], ["O", 0.0193, 0.9336, 0.7584], ["O", 0.4701, 0.4736, 0.6563], ["Al", 0.2455, 0.7495, 0.9353], ["O", 0.3003, 0.4772, 0.7547], ["Al", 0.4692, 0.7927, 0.6788], ["O", 0.6442, 0.8794, 0.6606], ["O", 0.3371, 0.6651, 0.6534], ["Al", 0.4955, 0.7629, 0.8293]]}, "definitions": "The barrier for holes is the channel's valence edge less the insulator's, and that for electrons is the insulator's conduction edge less the channel's. By our own rule, the glass's valence edge passes over one filled level for every 20 anions, which in oxides usually puts it 0.2 to 0.7 eV under the highest, and with nitrogen can put it further. Its conduction edge passes over up to as many empty levels that are spread over fewer than ten atoms.", "notes_on_the_results": {"known_limit": "Against 12 measured cases on GaN and SiC, ten of this method's conduction edges were within about 0.8 eV, as often high as low. MgO's was about 3 eV too low, and that of an oxide of Al and Ti 1.5 eV too high. So a change in the barrier for electrons between insulators was no better than predicting none. "}, "run_times": ["r²SCAN and HSE06 on the channel's crystal (4 atoms): 11 s on 16 vCPUs (Intel Xeon).", "melt, quench and vibrations of the glass with PET-MAD, 6 runs (125 atoms): 1,840 to 2,189 s each on 4 vCPUs (Intel Xeon).", "r²SCAN relaxation of the glass in the DFT code, 6 runs (125 atoms): 111 to 282 s each on 16 vCPUs (AMD EPYC, Intel Xeon).", "levels of the glass in the DFT code, once with HSE06 and twice with dielectric-dependent PBE0, 6 runs (125 atoms): 141 to 354 s each on 16 vCPUs (AMD EPYC, Intel Xeon).", "melt and quench of the insulator on the channel with PET-MAD, 10 runs (307 atoms): 891 to 2,521 s each on 16 vCPUs (AMD EPYC, Intel Xeon).", "r²SCAN relaxation of the stack in the DFT code, 10 runs (397 atoms): 236 to 641 s each on 16 vCPUs (AMD EPYC, Intel Xeon)."]}